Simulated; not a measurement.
{"formula": "C6H7NO3", "space_group": "P2_1/m", "property": "band gap", "method": {"name": "HSE06, without phonons or spin–orbit coupling, but for the values that name the coupling", "program": "dft", "known_error": "In our tests on crystals of molecules or rare-gas atoms, HSE06's gap was 2 to 4.6 eV narrower than our G₀W₀'s and 3.8 narrower than one measured band gap, though 0.3 above one edge of absorption."}, "notes": ["HSE06's band edges were sought on its k-mesh, at points where the ground state's bands lie at or near their edges, and where its own levels pointed to a narrower gap. So a place that symmetry doesn't fix is usually taken from those bands, and is only rough.", "Coordinates of k are in the reciprocal axes of the conventional cell."], "values": {"band_gap_eV": 4.23, "gap_type": "indirect", "valence_top_at": "zone-boundary point k = (0.5, 0, 0)", "conduction_bottom_at": "zone-boundary point k = (0, 0, 0.5)", "least_direct_gap_eV": 4.45, "least_direct_gap_at": "near k = (0.29, 0, −0.44)", "band_gap_with_spin_orbit_eV": 4.23}, "structure": {"cell": {"a": 5.76, "b": 6.021, "c": 8.725, "beta": 92.22}, "sites": [["C", "2e", 0.0572, 0.25, 0.254], ["C", "2e", 0.1182, 0.25, 0.0924], ["C", "2e", 0.2747, 0.25, 0.8682], ["C", "2e", 0.3294, 0.25, 0.0281], ["C", "2e", 0.435, 0.25, 0.7392], ["C", "2e", 0.763, 0.25, 0.4314], ["H", "2e", 0.3362, 0.25, 0.6303], ["H", "2e", 0.4989, 0.25, 0.0852], ["H", "2e", 0.5749, 0.25, 0.4248], ["H", "4f", 0.17, 0.6019, 0.5105], ["H", "4f", 0.452, 0.6042, 0.2551], ["O", "2e", 0.2042, 0.25, 0.3578], ["O", "2e", 0.8299, 0.25, 0.273], ["O", "2e", 0.947, 0.25, 0.9832], ["N", "2e", 0.0483, 0.25, 0.8402]], "relaxed_in": "r²SCAN+rVV10", "starting_structure": "a measured one from the Crystallography Open Database"}, "ground_state": {"method": "r²SCAN+rVV10", "program": "dft", "energy_above_hull_meV_per_atom": 318, "band_gap_eV": 3.39, "magnetic_order": "none"}, "notes_on_the_results": {"notes": ["Spin–orbit coupling doesn't change the gap in r²SCAN on this structure, and so is taken not to change HSE06's.", "The remaining notes are on the crystal's structure and ground state.", "Its volume ends 7% smaller than in the measured structure from which it began. The calculation leaves out thermal and zero-point expansion."]}, "run_times": {"this_property": ["HSE06 single point with band energies (34 atoms, 24 k-points, bands at 4 k-points): 18 s on 16 vCPUs (AMD EPYC).", "r²SCAN single point (34 atoms, 36 k-points): 10 s on 4 vCPUs (AMD EPYC).", "r²SCAN single point (34 atoms, 126 k-points): 8 s on 16 vCPUs (AMD EPYC).", "r²SCAN single point with band energies, 3 runs (34 atoms, 36 k-points): from 6 s (bands at 30 k-points) to 11 s (bands at 98 k-points) on 16 vCPUs (AMD EPYC), summing to 24 s.", "r²SCAN+SOC single point with band energies (34 atoms, 36 k-points, with a search for the band edges over many further k-points): 13 s on 16 vCPUs (AMD EPYC).", "Together these used 17 vCPU-minutes.", "Of these, the runs added for a study of the band edges with spin–orbit coupling (methods run: r²SCAN, r²SCAN+SOC) used 13 vCPU-minutes.", "A calculation may also rest on runs that weren't added for it."]}}